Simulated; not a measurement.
{"material": "amorphous In₆₈Sn₂₆W₆ oxide", "nominal_atomic_percent": {"In": 25.0, "O": 63.24, "Sn": 9.56, "W": 2.21}, "how_its_cells_were_made": "The learned potential PET-MAD-S 1.6 cooled 6 melts of about 102 atoms (starting temperature 3200 to 3800 K) at 73 to 230 K/ps, with its pressure corrected to DFT's, to 45% of their starting temperature, and then to 300 K in a few ps. VASP, in r²SCAN+rVV10 without spin, then relaxed each glass's atoms and volume at 0 K. Springs kept the hot anions from pairing. So fast a quench leaves more disorder than a real glass has, and the composition may really crystallise or unmix.", "cell": "Number 5 of 6. One cell's values scatter about the glass's.", "atoms_in_the_cell": {"In": 26, "O": 65, "Sn": 10, "W": 2}, "structure": {"method": "A learned potential's quench, last relaxed in r²SCAN+rVV10 by our DFT code.", "cubic_cell_side_angstrom": 11.072, "positions_angstrom": {"In": [[9.72, 8.63, 6.0], [6.2, 0.44, 1.86], [0.58, 0.17, 1.63], [9.62, 0.67, 4.7], [3.5, 2.73, 0.61], [4.56, 5.51, 6.65], [5.35, 5.35, 10.02], [10.89, 7.66, 0.61], [0.71, 9.94, 9.16], [6.75, 10.54, 5.58], [3.71, 0.74, 3.47], [3.48, 9.94, 6.77], [9.26, 2.36, 2.08], [8.64, 8.71, 2.8], [7.75, 5.34, 1.78], [6.29, 10.73, 9.06], [3.04, 7.45, 9.28], [0.55, 2.12, 10.21], [7.98, 5.69, 5.65], [10.98, 3.96, 6.34], [9.14, 8.09, 9.12], [1.23, 9.44, 3.99], [10.62, 5.98, 3.33], [1.77, 1.52, 6.03], [3.26, 10.04, 0.41], [9.19, 4.9, 8.84]], "O": [[8.98, 4.22, 6.74], [3.75, 7.24, 2.73], [2.65, 9.39, 8.63], [2.37, 10.29, 2.47], [8.37, 10.01, 4.32], [4.92, 9.67, 10.22], [3.43, 1.03, 7.28], [10.93, 1.41, 3.2], [8.31, 0.4, 1.98], [7.95, 3.47, 0.87], [2.87, 4.39, 1.91], [9.25, 7.07, 4.66], [0.91, 6.34, 1.75], [4.4, 8.64, 5.05], [9.94, 6.48, 10.12], [8.28, 0.74, 6.41], [5.47, 10.42, 3.66], [2.46, 2.3, 4.11], [0.14, 6.1, 6.6], [10.73, 1.84, 6.2], [6.16, 1.71, 8.58], [0.14, 0.79, 8.59], [10.93, 10.16, 5.32], [10.16, 1.19, 0.36], [0.71, 4.62, 4.47], [10.74, 9.31, 2.29], [5.69, 1.31, 5.55], [2.52, 2.62, 9.81], [4.99, 6.83, 8.41], [10.15, 9.36, 10.61], [0.17, 3.95, 8.94], [1.5, 2.19, 1.25], [1.52, 10.97, 10.82], [5.43, 2.15, 2.93], [6.88, 0.82, 10.92], [0.95, 7.39, 4.27], [9.23, 6.85, 1.95], [5.5, 9.77, 7.3], [8.47, 10.85, 9.11], [5.29, 3.5, 10.98], [8.92, 2.61, 9.25], [2.09, 8.29, 6.34], [10.47, 4.06, 2.25], [7.11, 4.54, 9.23], [4.39, 7.05, 11.05], [2.57, 10.82, 5.1], [1.99, 8.08, 0.04], [8.34, 2.23, 4.02], [8.28, 6.67, 7.72], [7.29, 4.76, 3.76], [2.78, 5.42, 10.26], [7.83, 9.07, 6.69], [3.13, 5.77, 5.2], [6.77, 6.38, 0.34], [6.16, 6.65, 5.96], [2.49, 6.1, 7.71], [4.14, 0.79, 1.23], [6.57, 7.73, 3.29], [4.28, 4.03, 8.17], [4.98, 9.25, 1.61], [7.08, 8.53, 9.41], [10.61, 8.8, 7.88], [5.7, 3.82, 5.96], [7.67, 9.23, 0.91], [1.9, 3.47, 6.82]], "Sn": [[2.78, 6.29, 1.12], [6.06, 8.25, 0.13], [2.21, 4.25, 8.67], [6.54, 2.9, 4.37], [6.54, 7.83, 7.54], [7.05, 2.77, 10.2], [1.25, 3.37, 2.89], [8.74, 10.82, 0.08], [4.93, 2.33, 7.18], [9.39, 1.22, 7.91]], "W": [[1.69, 6.65, 5.84], [4.96, 8.44, 3.37]]}}, "density": {"method": "The volume that VASP's r²SCAN+rVV10 gave after the learned potential's quench.", "known_error": "It was 4% from the measured density (root mean square) in 45 oxide glasses and dense films.", "g_per_cm3": 6.83}, "thermal_conductivity": {"method": "Calculated by the harmonic theory of Allen and Feldman, in r²SCAN+rVV10 without spin, by our plane-wave PAW DFT code. That relaxed the cell's atoms again at its volume, to 0.003 eV/Å, and found its force constants by perturbation theory, at 500 eV and Γ. They were interpolated to 4×4×4 wavevectors, with the long-ranged forces of the Born charges. A mode's diffusivity sums its couplings to the others by the heat flux, and we gave that sum's delta function a Gaussian's standard deviation of 0.99 meV, which is four spacings of the lower half of the modes. The modes have Bose–Einstein statistics, and the structure is frozen at every temperature. Anharmonicity, the long free paths of sound waves, any electrons' heat and a film's interfaces are left out.", "known_error": "It usually reads low, and it failed its check on films. For about 55 bulk oxide glasses at room temperature, it gave a median 0.8 of the measured value, and 0.65 to 1.1 for eight in ten. About a quarter of those were measured as diffusivities, which we multiplied by our own heat capacities. For 19 oxide and nitride films the median was 0.8 too, but that range was 0.5 to 1.6, and it predicted the changes between one laboratory's films no better than assuming none. In–Zn and In–Ga–Zn oxides read 0.45 to 0.75, and no oxide of Hf or Zr could be checked. Other temperatures are nearly unchecked, and the cold values can be much lower still, as Si₃N₄'s was at 100 K.", "at_300_k_w_per_m_k": 0.758, "along_x_y_and_z_at_300_k_w_per_m_k": [0.756, 0.774, 0.743], "by_temperature_w_per_m_k": {"100 K": 0.422, "150 K": 0.555, "200 K": 0.649, "250 K": 0.713, "300 K": 0.758, "400 K": 0.812, "500 K": 0.841, "600 K": 0.858}}, "dielectric_response": {"method": "Perturbation theory in r²SCAN+rVV10 by our DFT code, on a shifted 2×2×2 mesh, with the ions' part from the harmonic modes at Γ. One soft mode can dominate that part in a cell.", "known_error": "These weren't themselves checked against measurements. In 356 oxide cells both constants were a median 2% above those of a method in VASP, whose static constant erred by about 25% against measured oxides. That one was 1.6 to 1.8 times too high for five of nine films with much La or Zr, and only 0.4 to 0.6 of the four highest measured constants, those of Nb₂O₅, SrTa₂O₆, LaLuO₃ and a bismuth borate.", "electronic_dielectric_constant": 4.4, "static_dielectric_constant": 15.7, "mean_born_charges_e": {"In": 3.34, "O": -2.12, "Sn": 4.07, "W": 5.21}}, "notes_on_the_results": {"remarks": ["2 of the 6 melts showed Bragg peaks at first, and ended amorphous only when cooled again, faster."]}, "run_times": ["r²SCAN+rVV10 relaxation, perturbation theory with a field and Allen–Feldman sums in our DFT code (103 atoms): 608 s on 16 vCPUs (AMD EPYC)."]}